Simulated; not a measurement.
{"formula": "PdTe", "space_group": "P6_3/mmc", "property": "dilute substitutional solute", "of": {"solute": "Al"}, "method": {"name": "r²SCAN supercell, relaxed in a fixed cell and corrected for its strain", "program": "dft", "known_error": "In pure non-magnetic metals, plain r²SCAN missed 22 measured heats of solution by 0.13 eV on average and up to 0.5, 32 changes of volume by 0.6 Å³ and up to 3.8, with transition metals' the worst, and 18 bindings with a vacancy by 0.07 eV and up to 0.2, and all three heats at saturation were 0.3 to 0.7 eV too high; no compound was checked."}, "notes": ["One atom of Al took the place of one of Te or Pd in a supercell of 48 atoms that repeats every 10.1 Å, and the atoms were relaxed in the fixed cell. Each of two unlike sites was calculated.", "The values leave out spin–orbit coupling."], "caution": "The crystal's structure or ground state is in some doubt; see the notes after the results.", "values": {"replaces": "Te", "heat_of_solution_from_its_element_eV": -0.79, "chemical_potential_of_the_replaced_atom_for_that_heat_from_its_element_eV": -0.25, "heat_of_solution_at_saturation_eV": 0.7, "change_of_volume_Å3_per_solute_atom": -8.9}, "structure": {"cell": {"a": 4.183, "c": 5.739}, "sites": [["Pd", "2a", 0, 0, 0], ["Te", "2c", "1/3", "2/3", 0.25]], "relaxed_in": "r²SCAN", "starting_structure": "a measured one from the Crystallography Open Database"}, "ground_state": {"method": "r²SCAN", "program": "dft", "energy_above_hull_meV_per_atom": 23, "magnetic_order": "none"}, "notes_on_the_results": {"notes": ["Its heat of solution on Te is −0.79 eV, counted from fcc Al (space group Fm-3m), so dissolving it gives off heat. By these energies the host lies above a mixture of other phases, and so can't grow in equilibrium. The conditions that those would set stand in for its growth, with a chemical potential, counted from the element at 0 K, of −0.25 eV for Te. The heat would be −0.23 eV on Pd. At saturation the heat on Te is 0.70 eV, with chemical potentials, counted from the elements at 0 K, of −1.49 eV for Al and −0.25 eV for Te, in equilibrium with solid PdTe₂ from the Materials Project, solid Pd₃Te₂ from OQMD and solid Pd₂Al from the Materials Project. That heat depends on how stable solid Pd₃Te₂ really is, for which only a predicted structure was used. The higher the heat at saturation, the less dissolves. The host lies 23 meV per atom above its competing phases of other formulas, and is taken as level with them for the chemical potentials, which is a convention: setting them by the host and some of those phases could move a heat by many times that much.", "With the Al on Te, relaxing moves the nearest atoms: 6 Pd by 0.19 Å inwards. The Al stays on the site, and as nearest neighbours has 6 Pd at 2.61 Å. By the cell's stress and the host's bulk modulus, each atom of Al would shrink the crystal by 8.9 Å³, or 41% of a mean atom's volume. For the fixed cell's strain, 0.02 eV has been taken off its energy there. This state has no moments, and no run started with one on the solute.", "On Pd the Al would change the volume by +4.9 Å³, and has 2 Pd at 2.69 Å and 6 Te at 2.87 Å.", "No site between the atoms was calculated. Each cell was relaxed again after the Al had been pushed 0.3 Å off its place, so that no symmetry could hold it. That gained no more than 0.02 eV. A lower form may still have been missed. Zero-point motion and the entropy of vibrations are left out.", "The remaining notes are on the crystal's structure and ground state.", "Learned potentials relaxed some other structures of this formula and put them higher, and DFT didn't calculate them, so one may still be lower."]}, "run_times": {"this_property": ["Choice of a supercell: 2 s on 16 vCPUs (Intel Xeon).", "r²SCAN single point, 3 runs (4 atoms, 1,536 k-points): 10 to 16 s each on 4 vCPUs (Intel Xeon), summing to 40 s.", "r²SCAN relaxation in a fixed cell, 6 runs (48 atoms, 3×3×3 k-mesh): from 29 s (4 steps) to 2.3 min (5 steps) on 16 vCPUs (AMD EPYC), summing to 7.0 min.", "r²SCAN single point, 4 runs (48 atoms): from 48 s (3×3×3 k-mesh, spin-polarised) to 1.8 min (128 k-points) on 16 vCPUs (AMD EPYC), summing to 4.9 min.", "Together these used 3.2 vCPU-hours.", "Its runs, timed or not, include those on the perfect crystal, but not any shared ones behind its elements' energies and its competing phases."]}}